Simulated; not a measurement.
{"pair": "Ti–Ag", "atomic_numbers": [22, 47], "series": ["Short-range repulsion between Ti and another atom", "Short-range repulsion between Ag and another atom"], "about": "The energy of two neutral atoms as they're pushed together, over that of the separate atoms in the same method. It sets how an ion scatters and slows in plasma etching, sputtering and implantation. Each value is that of the lowest electronic state found with the nuclei at rest. A real collision can be too fast to stay in that state, and can eject electrons, and in a solid the neighbours change the last few eV.", "method": "All-electron calculations in PySCF, spin-unrestricted, with scalar relativity (spin-free X2C), Gaussian nuclei, density fitting and no spin–orbit coupling. The basis is Dyall's uncontracted all-electron triple-zeta one, to which we added even-tempered diffuse functions, and d and f functions in its gaps. It has no counterpoise correction. Of the functionals, r²SCAN is the main one, and only ωB97M-V has a term for dispersion.", "search": "At each distance r²SCAN searched the spins and the numbers of filled σ, π, δ and φ orbitals, in the like double-zeta basis, with real orbitals and the symmetry C2v. It moved one electron at a time, tried the neighbouring distances' configurations and orbitals, and tried opposite spins on the two atoms. The other methods ranked up to twelve of its configurations within 2 eV of its lowest, in that basis. Its own lowest few and each of theirs were then run in the triple-zeta basis, where each method gives its lowest. They all start from r²SCAN's orbitals, so they can miss a state that it puts higher or lacks, as where Hartree–Fock would part the two spins further, or slide into another of the same symmetry. No solution's stability was tested, so one may be a saddle point, and too high. For each free atom, up to eight within 2 eV were run in every method. A d-block atom was also run from every high-spin filling of its s and d orbitals, and of their hybrids. Under about 100 eV, Hartree–Fock then made a like search of its own for the pair, and gives the lower of its two results. MP2 and CCSD(T) weren't run on that search's states.", "correlated_methods": "CCSD(T) is unrestricted MP2 in the triple-zeta basis, plus the difference between CCSD(T) and MP2 in the double-zeta one, without its highest empty orbitals. For the pair it's the lowest over the configurations that are lowest in r²SCAN, ωB97M-V or MP2. A run with an amplitude over 0.6 has broken down, and isn't counted, for the pair or for an atom. CCSD(T) also needs the same Hartree–Fock determinant in both bases. So under 100 eV it isn't given where a jump in the difference between their MP2 correlation energies suggests otherwise, as at about 0.2% of points. MP2 and CCSD(T) correlate the outer 31 of the 69 electrons, and are given only at distances where a gap still lies between those and the rest. In MP2 tests of four heavy pairs that freeze shallow shells, that raised the repulsion by up to 4% at 20 to 110 eV, and by up to 16% at a few eV.", "formulas": "ZBL, Kr–C and Molière aren't calculations of this pair. They're the general screened Coulomb formulas that simulators of sputtering and implantation use, with the last two on Firsov's screening length, as in SDTrimSP's manual (Mutzke et al., report IPP 2019-02).", "numerical_checks": "A sample of 89 pairs was searched again, about twice as widely. Atoms with open d shells are the hardest to search, and there is one such atom in 39 of those pairs, and two in 14. Of the sample's 1845 distances, the second search was over 0.05 eV lower at 5 (at worst by 0.08 eV, for Mg–La at 2.2 Å, or 4% of its energy of 2.11 eV), and the first at 4 (at worst by 0.12 eV, for Br–Zr at 2 Å, or 7.1% of its energy of -1.67 eV). At 24 test geometries of 12 pairs, a much finer grid, exact integrals on the same density, and dropping fewer nearly dependent functions each moved r²SCAN's repulsion by at most 0.004 eV, and at most 0.7%.", "lab_check": "This sort of pair hasn't been checked against measurements, which we have only for pairs of noble gases. Pairs of noble gases missed our check against 26 curves of 14 pairs, which were fitted to the scattering of fast beams between 1954 and 1974, and mostly come from one review (Leonas, Sov. Phys. Usp. 15, 266 (1973)). At the middles of those curves, from 0.4 to 78 eV, r²SCAN's closest approach is off by a mean 5.4% (the mark was 5%, the signed mean is +3.7% and the worst 13%), CCSD(T)'s by 5.4% and the ZBL formula's by 9.7%. In its changes between pairs, of a mean 0.61 Å, r²SCAN is off by 21% (the mark was a third), with the right sign in 219 of the 222 over 0.1 Å.", "doubts": ["CCSD(T) puts the free Ti atom's configuration that is lowest in r²SCAN 0.9 eV over another. So the two methods' curves end in unlike atoms, and r²SCAN's last few eV are less sure, as are the formulas' errors against them.", "Some of these results are doubtful; see the notes after them."], "free_atoms_in_r²SCAN": {"Ti": {"spin": 4, "highest_filled_level_eV": -2.77, "spin_in_other_methods": {"PBE0": 2, "ωB97M-V": 2, "Hartree–Fock": 2, "MP2": 2, "CCSD(T)": 2}}, "Ag": {"spin": 1, "highest_filled_level_eV": -4.94}}, "energies_eV": [{"distance_Å": 0.25, "r²SCAN": 10600.1, "LDA": 10575.2, "PBE0": 10594.7, "ωB97M-V": 10600.5, "Hartree–Fock": 10612.5, "ZBL": 10664.8, "Kr–C": 10410.9, "Molière": 10444.7}, {"distance_Å": 0.3, "r²SCAN": 6946.5, "LDA": 6926.3, "PBE0": 6942.5, "ωB97M-V": 6946.9, "Hartree–Fock": 6958.0, "MP2": 6952.9, "CCSD(T)": 6954.2, "ZBL": 6903.3, "Kr–C": 6777.4, "Molière": 7049.4}, {"distance_Å": 0.35, "r²SCAN": 4665.0, "LDA": 4648.7, "PBE0": 4662.3, "ωB97M-V": 4665.7, "Hartree–Fock": 4674.8, "MP2": 4668.7, "CCSD(T)": 4670.4, "ZBL": 4665.0, "Kr–C": 4595.2, "Molière": 4978.6}, {"distance_Å": 0.4, "r²SCAN": 3264.0, "LDA": 3250.1, "PBE0": 3262.1, "ωB97M-V": 3265.0, "Hartree–Fock": 3273.3, "MP2": 3266.9, "CCSD(T)": 3268.7, "ZBL": 3260.3, "Kr–C": 3214.1, "Molière": 3629.9}, {"distance_Å": 0.45, "r²SCAN": 2353.4, "LDA": 2341.0, "PBE0": 2351.8, "ωB97M-V": 2354.6, "Hartree–Fock": 2362.2, "MP2": 2356.3, "CCSD(T)": 2357.8, "ZBL": 2341.0, "Kr–C": 2305.0, "Molière": 2707.8}, {"distance_Å": 0.5, "r²SCAN": 1742.0, "LDA": 1731.1, "PBE0": 1740.8, "ωB97M-V": 1743.3, "Hartree–Fock": 1749.7, "MP2": 1744.9, "CCSD(T)": 1746.4, "ZBL": 1718.5, "Kr–C": 1687.7, "Molière": 2054.3}, {"distance_Å": 0.6, "r²SCAN": 993.0, "LDA": 984.9, "PBE0": 992.0, "ωB97M-V": 994.0, "Hartree–Fock": 999.7, "MP2": 994.5, "CCSD(T)": 995.9, "ZBL": 975.3, "Kr–C": 951.2, "Molière": 1225.4}, {"distance_Å": 0.7, "r²SCAN": 557.8, "LDA": 552.0, "PBE0": 557.0, "ωB97M-V": 558.7, "Hartree–Fock": 562.0, "MP2": 558.2, "CCSD(T)": 559.3, "ZBL": 583.3, "Kr–C": 564.7, "Molière": 755.3}, {"distance_Å": 0.8, "r²SCAN": 325.1, "LDA": 320.8, "PBE0": 324.8, "ωB97M-V": 326.2, "Hartree–Fock": 329.2, "MP2": 325.3, "CCSD(T)": 326.5, "ZBL": 362.6, "Kr–C": 348.6, "Molière": 476.0}, {"distance_Å": 0.9, "r²SCAN": 198.1, "LDA": 194.6, "PBE0": 198.0, "ωB97M-V": 199.2, "Hartree–Fock": 202.3, "MP2": 198.0, "CCSD(T)": 199.4, "ZBL": 232.3, "Kr–C": 221.6, "Molière": 304.9}, {"distance_Å": 1.0, "r²SCAN": 124.7, "LDA": 121.7, "PBE0": 124.8, "ωB97M-V": 125.8, "Hartree–Fock": 129.1, "MP2": 124.4, "CCSD(T)": 125.8, "ZBL": 152.6, "Kr–C": 144.0, "Molière": 197.9}, {"distance_Å": 1.1, "r²SCAN": 79.88, "LDA": 77.21, "PBE0": 80.1, "ωB97M-V": 80.99, "Hartree–Fock": 84.42, "MP2": 79.47, "CCSD(T)": 80.94, "ZBL": 102.3, "Kr–C": 95.22, "Molière": 129.7}, {"distance_Å": 1.2, "r²SCAN": 51.49, "LDA": 48.74, "PBE0": 51.68, "ωB97M-V": 52.5, "Hartree–Fock": 56.25, "MP2": 51.02, "CCSD(T)": 52.54, "ZBL": 69.91, "Kr–C": 63.78, "Molière": 85.7}, {"distance_Å": 1.3, "r²SCAN": 33.14, "LDA": 30.6, "PBE0": 33.4, "ωB97M-V": 34.1, "Hartree–Fock": 37.93, "MP2": 32.68, "CCSD(T)": 34.04, "ZBL": 48.58, "Kr–C": 43.17, "Molière": 57.04}, {"distance_Å": 1.4, "r²SCAN": 21.23, "LDA": 18.89, "PBE0": 21.53, "ωB97M-V": 22.26, "Hartree–Fock": 25.77, "MP2": 20.8, "CCSD(T)": 21.97, "ZBL": 34.28, "Kr–C": 29.46, "Molière": 38.19}, {"distance_Å": 1.5, "r²SCAN": 13.56, "LDA": 11.41, "PBE0": 13.89, "ωB97M-V": 14.56, "Hartree–Fock": 17.82, "MP2": 13.27, "CCSD(T)": 14.22, "ZBL": 24.54, "Kr–C": 20.24, "Molière": 25.7}, {"distance_Å": 1.6, "r²SCAN": 8.614, "LDA": 6.638, "PBE0": 8.962, "ωB97M-V": 9.586, "Hartree–Fock": 12.58, "MP2": 8.485, "CCSD(T)": 9.213, "ZBL": 17.79, "Kr–C": 13.98, "Molière": 17.37}, {"distance_Å": 1.8, "r²SCAN": 2.9, "LDA": 1.433, "PBE0": 3.39, "ωB97M-V": 3.921, "Hartree–Fock": 6.093, "MP2": 3.318, "CCSD(T)": 3.64, "ZBL": 9.687, "Kr–C": 6.76, "Molière": 8.026}, {"distance_Å": 2.0, "r²SCAN": 0.253, "LDA": -0.948, "PBE0": 0.66, "ωB97M-V": 1.114, "Hartree–Fock": 2.835, "MP2": 0.679, "CCSD(T)": 0.893, "ZBL": 5.485, "Kr–C": 3.314, "Molière": 3.755}, {"distance_Å": 2.2, "r²SCAN": -0.971, "LDA": -1.968, "PBE0": -0.646, "ωB97M-V": -0.265, "Hartree–Fock": 1.137, "MP2": -0.604, "CCSD(T)": -0.466, "ZBL": 3.205, "Kr–C": 1.642, "Molière": 1.775}, {"distance_Å": 2.4, "r²SCAN": -1.481, "LDA": -2.319, "PBE0": -1.223, "ωB97M-V": -0.897, "Hartree–Fock": 0.248, "MP2": -1.144, "CCSD(T)": -0.973, "ZBL": 1.92, "Kr–C": 0.821, "Molière": 0.846}], "closest_approach": {"about": "The turning point of a head-on collision with that energy in the centre-of-mass frame, by interpolating each method's energies.", "values": [{"energy_eV": 1, "distance_Å": {"r²SCAN": 1.926, "LDA": 1.827, "PBE0": 1.965, "ωB97M-V": 2.012, "Hartree–Fock": 2.222, "MP2": 1.966, "CCSD(T)": 1.989, "ZBL": 2.666, "Kr–C": 2.343, "Molière": 2.355}, "formulas'_errors_in_%_of_r²SCAN's_distance": {"ZBL": 38.4, "Kr–C": 21.6, "Molière": 22.3}, "of_the_methods_but_Hartree–Fock": {"spread_in_%_of_r²SCAN's_distance": 9.6, "against_ZBL": "all stop the atoms closer together"}}, {"energy_eV": 3, "distance_Å": {"r²SCAN": 1.795, "LDA": 1.721, "PBE0": 1.821, "ωB97M-V": 1.852, "Hartree–Fock": 1.986, "MP2": 1.818, "CCSD(T)": 1.836, "ZBL": 2.225, "Kr–C": 2.028, "Molière": 2.06}, "formulas'_errors_in_%_of_r²SCAN's_distance": {"ZBL": 24.0, "Kr–C": 13.0, "Molière": 14.8}, "of_the_methods_but_Hartree–Fock": {"spread_in_%_of_r²SCAN's_distance": 7.3, "against_ZBL": "all stop the atoms closer together"}}, {"energy_eV": 10, "distance_Å": {"r²SCAN": 1.568, "LDA": 1.525, "PBE0": 1.575, "ωB97M-V": 1.59, "Hartree–Fock": 1.664, "MP2": 1.563, "CCSD(T)": 1.581, "ZBL": 1.789, "Kr–C": 1.692, "Molière": 1.743}, "formulas'_errors_in_%_of_r²SCAN's_distance": {"ZBL": 14.1, "Kr–C": 7.9, "Molière": 11.2}, "of_the_methods_but_Hartree–Fock": {"spread_in_%_of_r²SCAN's_distance": 4.1, "against_ZBL": "all stop the atoms closer together"}}, {"energy_eV": 30, "distance_Å": {"r²SCAN": 1.322, "LDA": 1.304, "PBE0": 1.324, "ωB97M-V": 1.33, "Hartree–Fock": 1.36, "MP2": 1.319, "CCSD(T)": 1.329, "ZBL": 1.439, "Kr–C": 1.395, "Molière": 1.461}, "formulas'_errors_in_%_of_r²SCAN's_distance": {"ZBL": 8.8, "Kr–C": 5.5, "Molière": 10.5}, "of_the_methods_but_Hartree–Fock": {"spread_in_%_of_r²SCAN's_distance": 1.9, "against_ZBL": "all stop the atoms closer together"}}, {"energy_eV": 100, "distance_Å": {"r²SCAN": 1.049, "LDA": 1.043, "PBE0": 1.05, "ωB97M-V": 1.052, "Hartree–Fock": 1.06, "MP2": 1.048, "CCSD(T)": 1.052, "ZBL": 1.106, "Kr–C": 1.088, "Molière": 1.163}, "formulas'_errors_in_%_of_r²SCAN's_distance": {"ZBL": 5.4, "Kr–C": 3.7, "Molière": 10.8}, "of_the_methods_but_Hartree–Fock": {"spread_in_%_of_r²SCAN's_distance": 0.8, "against_ZBL": "all stop the atoms closer together"}}, {"energy_eV": 300, "distance_Å": {"r²SCAN": 0.816, "LDA": 0.813, "PBE0": 0.816, "ωB97M-V": 0.816, "Hartree–Fock": 0.818, "MP2": 0.816, "CCSD(T)": 0.817, "ZBL": 0.842, "Kr–C": 0.833, "Molière": 0.904}, "formulas'_errors_in_%_of_r²SCAN's_distance": {"ZBL": 3.2, "Kr–C": 2.1, "Molière": 10.8}, "of_the_methods_but_Hartree–Fock": {"spread_in_%_of_r²SCAN's_distance": 0.4, "against_ZBL": "all stop the atoms closer together"}}, {"energy_eV": 1000, "distance_Å": {"r²SCAN": 0.599, "LDA": 0.597, "PBE0": 0.599, "ωB97M-V": 0.599, "Hartree–Fock": 0.6, "MP2": 0.599, "CCSD(T)": 0.599, "ZBL": 0.595, "Kr–C": 0.591, "Molière": 0.641}, "formulas'_errors_in_%_of_r²SCAN's_distance": {"ZBL": -0.6, "Kr–C": -1.3, "Molière": 7.1}, "of_the_methods_but_Hartree–Fock": {"spread_in_%_of_r²SCAN's_distance": 0.3, "against_ZBL": "all stop the atoms farther apart"}}, {"energy_eV": 3000, "distance_Å": {"r²SCAN": 0.4125, "LDA": 0.4118, "PBE0": 0.4124, "ωB97M-V": 0.4125, "Hartree–Fock": 0.413, "MP2": 0.4126, "CCSD(T)": 0.4127, "ZBL": 0.4122, "Kr–C": 0.4101, "Molière": 0.4321}, "formulas'_errors_in_%_of_r²SCAN's_distance": {"ZBL": -0.1, "Kr–C": -0.6, "Molière": 4.8}, "of_the_methods_but_Hartree–Fock": {"spread_in_%_of_r²SCAN's_distance": 0.2, "against_ZBL": "they disagree on the sign"}}]}, "momentum_transfer_cross_section": {"about": "The classical scattering integral of 1 − cos θ over the impact area, at that energy in the centre-of-mass frame, by our own quadrature. A calculated curve counts only where it's positive, so the pair's attraction is left out. The nuclear stopping is the energy that the moving atom loses to one at rest, integrated over the impact area, and so is that area times half its loss in a head-on collision. It's for the elements' mean masses, and leaves out electronic stopping.", "values": [{"energy_eV": 100, "area_Å²": {"r²SCAN": 4.02, "LDA": 3.96, "PBE0": 4.02, "ωB97M-V": 4.04, "Hartree–Fock": 4.12, "MP2": 4.0, "CCSD(T)": 4.04, "ZBL": 4.51, "Kr–C": 4.34, "Molière": 4.89}, "formulas'_errors_in_%_of_r²SCAN's_area": {"ZBL": 12.1, "Kr–C": 8.0, "Molière": 21.5}, "nuclear_stopping": {"Ti on Ag": {"energy_in_the_laboratory_eV": 144, "eV_Å²": {"r²SCAN": 247.0, "ZBL": 277.0}}, "Ag on Ti": {"energy_in_the_laboratory_eV": 325, "eV_Å²": {"r²SCAN": 557.0, "ZBL": 625.0}}}}, {"energy_eV": 300, "area_Å²": {"r²SCAN": 2.49, "LDA": 2.47, "PBE0": 2.49, "ωB97M-V": 2.49, "Hartree–Fock": 2.51, "MP2": 2.49, "CCSD(T)": 2.5, "ZBL": 2.69, "Kr–C": 2.63, "Molière": 3.06}, "formulas'_errors_in_%_of_r²SCAN's_area": {"ZBL": 7.9, "Kr–C": 5.4, "Molière": 22.9}, "nuclear_stopping": {"Ti on Ag": {"energy_in_the_laboratory_eV": 433, "eV_Å²": {"r²SCAN": 459.0, "ZBL": 495.0}}, "Ag on Ti": {"energy_in_the_laboratory_eV": 976, "eV_Å²": {"r²SCAN": 1030.0, "ZBL": 1120.0}}}}, {"energy_eV": 1000, "area_Å²": {"r²SCAN": 1.38, "LDA": 1.37, "PBE0": 1.38, "ωB97M-V": 1.38, "Hartree–Fock": 1.38, "MP2": 1.38, "CCSD(T)": 1.38, "ZBL": 1.4, "Kr–C": 1.38, "Molière": 1.63}, "formulas'_errors_in_%_of_r²SCAN's_area": {"ZBL": 1.7, "Kr–C": 0.0, "Molière": 18.7}, "nuclear_stopping": {"Ti on Ag": {"energy_in_the_laboratory_eV": 1444, "eV_Å²": {"r²SCAN": 846.0, "ZBL": 860.0}}, "Ag on Ti": {"energy_in_the_laboratory_eV": 3253, "eV_Å²": {"r²SCAN": 1910.0, "ZBL": 1940.0}}}}, {"energy_eV": 3000, "area_Å²": {"r²SCAN": 0.709, "LDA": 0.707, "PBE0": 0.709, "ωB97M-V": 0.71, "Hartree–Fock": 0.711, "MP2": 0.71, "CCSD(T)": 0.71, "ZBL": 0.702, "Kr–C": 0.694, "Molière": 0.799}, "formulas'_errors_in_%_of_r²SCAN's_area": {"ZBL": -1.0, "Kr–C": -2.1, "Molière": 12.6}, "nuclear_stopping": {"Ti on Ag": {"energy_in_the_laboratory_eV": 4331, "eV_Å²": {"r²SCAN": 1310.0, "ZBL": 1300.0}}, "Ag on Ti": {"energy_in_the_laboratory_eV": 9760, "eV_Å²": {"r²SCAN": 2950.0, "ZBL": 2920.0}}}}]}, "electronic_states": {"about": "In r²SCAN. The screening is the energy as a share of the bare nuclei's repulsion. The spin is the excess of electrons with one spin over those with the other, or 2S. Where S² is well over S(S + 1), the determinant mixes several spin states, and its spin needn't be the true ground state's. Other methods' spins are given where their lowest configuration's differs. A dipole is positive if the second atom's end is. The next configuration's energy is over the lowest's, and is given only where one that was run lies within 1 eV. It has to differ in its numbers of σ, π, δ or φ electrons, or of doubly filled orbitals.", "values": [{"distance_Å": 0.25, "screening": 0.178, "electrons": "28 σ, 28 π, 12 δ, 1 φ", "spin": 1, "S²": 0.75, "highest_filled_level_eV": -1.88, "dipole_D": 0.6, "starts_tried": 8}, {"distance_Å": 0.3, "screening": 0.14, "electrons": "29 σ, 28 π, 12 δ", "spin": 1, "S²": 0.76, "highest_filled_level_eV": -3.69, "dipole_D": 1.23, "starts_tried": 6}, {"distance_Å": 0.35, "screening": 0.11, "electrons": "29 σ, 28 π, 12 δ", "spin": 1, "S²": 0.75, "highest_filled_level_eV": -3.44, "dipole_D": 1.29, "starts_tried": 6}, {"distance_Å": 0.4, "screening": 0.0877, "electrons": "29 σ, 28 π, 12 δ", "spin": 1, "S²": 0.75, "highest_filled_level_eV": -3.19, "dipole_D": 1.5, "next_configuration_eV": 0.95, "starts_tried": 7}, {"distance_Å": 0.45, "screening": 0.0711, "electrons": "29 σ, 28 π, 12 δ", "spin": 1, "S²": 0.75, "highest_filled_level_eV": -3.0, "dipole_D": 2.07, "next_configuration_eV": 0.28, "starts_tried": 20}, {"distance_Å": 0.5, "screening": 0.0585, "electrons": "28 σ, 29 π, 12 δ", "spin": 1, "S²": 0.78, "highest_filled_level_eV": -2.68, "dipole_D": -2.94, "spin_in_other_methods": {"Hartree–Fock": 3}, "next_configuration_eV": 0.06, "starts_tried": 21}, {"distance_Å": 0.6, "screening": 0.04, "electrons": "30 σ, 29 π, 10 δ", "spin": 3, "S²": 3.77, "highest_filled_level_eV": -3.33, "dipole_D": -3.76, "starts_tried": 23}, {"distance_Å": 0.7, "screening": 0.0262, "electrons": "30 σ, 30 π, 9 δ", "spin": 3, "S²": 3.77, "highest_filled_level_eV": -3.79, "dipole_D": -2.95, "next_configuration_eV": 0.68, "starts_tried": 22}, {"distance_Å": 0.8, "screening": 0.0175, "electrons": "30 σ, 30 π, 9 δ", "spin": 3, "S²": 3.78, "highest_filled_level_eV": -3.92, "dipole_D": -2.91, "starts_tried": 21}, {"distance_Å": 0.9, "screening": 0.012, "electrons": "30 σ, 30 π, 9 δ", "spin": 3, "S²": 3.78, "highest_filled_level_eV": -4.08, "dipole_D": -3.33, "starts_tried": 21}, {"distance_Å": 1.0, "screening": 0.00837, "electrons": "30 σ, 30 π, 9 δ", "spin": 3, "S²": 3.79, "highest_filled_level_eV": -4.14, "dipole_D": -3.85, "next_configuration_eV": 0.76, "starts_tried": 28}, {"distance_Å": 1.1, "screening": 0.0059, "electrons": "30 σ, 30 π, 9 δ", "spin": 3, "S²": 3.79, "highest_filled_level_eV": -4.09, "dipole_D": -4.21, "next_configuration_eV": 0.31, "starts_tried": 30}, {"distance_Å": 1.2, "screening": 0.00415, "electrons": "30 σ, 29 π, 10 δ", "spin": 3, "S²": 3.78, "highest_filled_level_eV": -3.44, "dipole_D": -3.13, "next_configuration_eV": 0.15, "starts_tried": 22}, {"distance_Å": 1.3, "screening": 0.00289, "electrons": "30 σ, 29 π, 10 δ", "spin": 3, "S²": 3.79, "highest_filled_level_eV": -3.35, "dipole_D": -3.5, "next_configuration_eV": 0.06, "starts_tried": 23}, {"distance_Å": 1.4, "screening": 0.002, "electrons": "31 σ, 28 π, 10 δ", "spin": 3, "S²": 3.76, "highest_filled_level_eV": -3.45, "dipole_D": -0.49, "next_configuration_eV": 0.18, "starts_tried": 21}, {"distance_Å": 1.5, "screening": 0.00137, "electrons": "31 σ, 28 π, 10 δ", "spin": 3, "S²": 3.76, "highest_filled_level_eV": -3.45, "dipole_D": -0.86, "next_configuration_eV": 0.23, "starts_tried": 22}, {"distance_Å": 1.6, "screening": 0.000926, "electrons": "31 σ, 28 π, 10 δ", "spin": 3, "S²": 3.76, "highest_filled_level_eV": -3.39, "dipole_D": -1.19, "next_configuration_eV": 0.04, "starts_tried": 22}, {"distance_Å": 1.8, "screening": 0.000351, "electrons": "31 σ, 29 π, 9 δ", "spin": 3, "S²": 3.76, "highest_filled_level_eV": -3.64, "dipole_D": -1.68, "next_configuration_eV": 0.29, "starts_tried": 28}, {"distance_Å": 2.0, "screening": 3.4e-05, "electrons": "31 σ, 29 π, 9 δ", "spin": 3, "S²": 3.77, "highest_filled_level_eV": -3.63, "dipole_D": -1.8, "next_configuration_eV": 0.25, "starts_tried": 29}, {"distance_Å": 2.2, "screening": -0.000143, "electrons": "31 σ, 29 π, 9 δ", "spin": 3, "S²": 3.78, "highest_filled_level_eV": -3.63, "dipole_D": -1.9, "next_configuration_eV": 0.3, "starts_tried": 26}, {"distance_Å": 2.4, "screening": -0.000239, "electrons": "31 σ, 29 π, 9 δ", "spin": 3, "S²": 3.79, "highest_filled_level_eV": -3.67, "dipole_D": -2.05, "next_configuration_eV": 0.32, "starts_tried": 26}]}, "convergence_with_the_basis": [{"distance_Å": 0.4, "r²SCAN_eV": {"double_zeta": 3300.0, "triple_zeta": 3264.0, "quadruple_zeta": 3259.5}, "triple_over_quadruple_in_%": 0.1}, {"distance_Å": 0.8, "r²SCAN_eV": {"double_zeta": 333.6, "triple_zeta": 325.1, "quadruple_zeta": 323.9}, "triple_over_quadruple_in_%": 0.4}, {"distance_Å": 1.3, "r²SCAN_eV": {"double_zeta": 33.74, "triple_zeta": 33.14, "quadruple_zeta": 33.0}, "triple_over_quadruple_in_%": 0.4}, {"distance_Å": 1.8, "r²SCAN_eV": {"double_zeta": 2.889, "triple_zeta": 2.9, "quadruple_zeta": 2.898}, "triple_over_quadruple_in_%": 0.1}], "against_VASP": {"about": "How close VASP's PAW files can come. These are other runs than those above: r²SCAN without spin and with Fermi smearing of 0.3 eV, for the pair and its atoms, so that both codes treat spin and occupations alike. The values are free energies. VASP had its PBE-made files, a cubic box of 11 Å and the stated cutoff. Its error is against PySCF with all electrons, and includes those of its frozen cores, its overlapping spheres, its cutoff and its box, and that of PySCF's basis. The box's reached 3.5% in tests with Cs, at 3 eV. VASP's error is given as a percentage only where the all-electron repulsion is over 3 eV. A null is a run that didn't converge or finish, as VASP's may not where its spheres overlap far.", "values": [{"distance_Å": 0.9, "all_electrons_eV": 197.3, "VASP_eV": {"Ti and Ag at 400 eV": 81.62, "Ti_pv and Ag_pv at 400 eV": 245.3, "Ti_sv_GW and Ag_sv_GW at 900 eV": 253.4}, "error_in_%": {"Ti and Ag at 400 eV": -58.6, "Ti_pv and Ag_pv at 400 eV": 24.3, "Ti_sv_GW and Ag_sv_GW at 900 eV": 28.4}}, {"distance_Å": 1.0, "all_electrons_eV": 123.9, "VASP_eV": {"Ti and Ag at 400 eV": 54.86, "Ti_pv and Ag_pv at 400 eV": 150.1, "Ti_sv_GW and Ag_sv_GW at 900 eV": 149.4}, "error_in_%": {"Ti and Ag at 400 eV": -55.7, "Ti_pv and Ag_pv at 400 eV": 21.2, "Ti_sv_GW and Ag_sv_GW at 900 eV": 20.6}}, {"distance_Å": 1.1, "all_electrons_eV": 78.94, "VASP_eV": {"Ti and Ag at 400 eV": 36.5, "Ti_pv and Ag_pv at 400 eV": 90.64, "Ti_sv_GW and Ag_sv_GW at 900 eV": 88.64}, "error_in_%": {"Ti and Ag at 400 eV": -53.8, "Ti_pv and Ag_pv at 400 eV": 14.8, "Ti_sv_GW and Ag_sv_GW at 900 eV": 12.3}}, {"distance_Å": 1.2, "all_electrons_eV": 50.43, "VASP_eV": {"Ti and Ag at 400 eV": 24.76, "Ti_pv and Ag_pv at 400 eV": 55.63, "Ti_sv_GW and Ag_sv_GW at 900 eV": 53.99}, "error_in_%": {"Ti and Ag at 400 eV": -50.9, "Ti_pv and Ag_pv at 400 eV": 10.3, "Ti_sv_GW and Ag_sv_GW at 900 eV": 7.1}}, {"distance_Å": 1.3, "all_electrons_eV": 32.14, "VASP_eV": {"Ti and Ag at 400 eV": 17.35, "Ti_pv and Ag_pv at 400 eV": 35.02, "Ti_sv_GW and Ag_sv_GW at 900 eV": 33.5}, "error_in_%": {"Ti and Ag at 400 eV": -46.0, "Ti_pv and Ag_pv at 400 eV": 9.0, "Ti_sv_GW and Ag_sv_GW at 900 eV": 4.2}}, {"distance_Å": 1.4, "all_electrons_eV": 20.38, "VASP_eV": {"Ti and Ag at 400 eV": 12.51, "Ti_pv and Ag_pv at 400 eV": 22.42, "Ti_sv_GW and Ag_sv_GW at 900 eV": 20.85}, "error_in_%": {"Ti and Ag at 400 eV": -38.6, "Ti_pv and Ag_pv at 400 eV": 10.0, "Ti_sv_GW and Ag_sv_GW at 900 eV": 2.3}}, {"distance_Å": 1.5, "all_electrons_eV": 12.79, "VASP_eV": {"Ti and Ag at 400 eV": 9.095, "Ti_pv and Ag_pv at 400 eV": 14.31, "Ti_sv_GW and Ag_sv_GW at 900 eV": 12.9}, "error_in_%": {"Ti and Ag at 400 eV": -28.9, "Ti_pv and Ag_pv at 400 eV": 12.0, "Ti_sv_GW and Ag_sv_GW at 900 eV": 0.9}}, {"distance_Å": 1.6, "all_electrons_eV": 7.819, "VASP_eV": {"Ti and Ag at 400 eV": 6.328, "Ti_pv and Ag_pv at 400 eV": 8.882, "Ti_sv_GW and Ag_sv_GW at 900 eV": 7.836}, "error_in_%": {"Ti and Ag at 400 eV": -19.1, "Ti_pv and Ag_pv at 400 eV": 13.6, "Ti_sv_GW and Ag_sv_GW at 900 eV": 0.2}}, {"distance_Å": 1.8, "all_electrons_eV": 2.331, "VASP_eV": {"Ti and Ag at 400 eV": 2.07, "Ti_pv and Ag_pv at 400 eV": 2.706, "Ti_sv_GW and Ag_sv_GW at 900 eV": 2.333}}, {"distance_Å": 2.0, "all_electrons_eV": -0.144, "VASP_eV": {"Ti and Ag at 400 eV": -0.252, "Ti_pv and Ag_pv at 400 eV": -0.037, "Ti_sv_GW and Ag_sv_GW at 900 eV": -0.141}}, {"distance_Å": 2.2, "all_electrons_eV": -1.233, "VASP_eV": {"Ti and Ag at 400 eV": -1.294, "Ti_pv and Ag_pv at 400 eV": -1.201, "Ti_sv_GW and Ag_sv_GW at 900 eV": -1.228}}]}, "notes_on_the_results": {"doubts": ["At 2.2 Å a coupled-cluster amplitude is over 0.25, so one determinant describes the pair poorly, and MP2 and CCSD(T) are less sure there."]}, "run_times": ["a free atom's levels in PySCF, in r²SCAN and then Hartree–Fock, to choose its frozen core, 2 runs (1 atoms): 4 to 5 s each on 16 vCPUs (AMD EPYC).", "all-electron runs of a free atom in PySCF: a search of its configurations in r²SCAN, and then LDA, PBE0, ωB97M-V, Hartree–Fock, MP2 and CCSD(T), 2 runs (1 atoms): 135 s each on 16 vCPUs (AMD EPYC).", "all-electron runs of the pair at each distance in PySCF: a search of its configurations in r²SCAN, and then LDA, PBE0, ωB97M-V, Hartree–Fock, MP2 and CCSD(T) (2 atoms): 5,711 s on 32 vCPUs (Intel Xeon).", "a search of the pair's configurations, in all-electron Hartree–Fock in PySCF (2 atoms): 3,662 s on 16 vCPUs (AMD EPYC).", "all-electron runs of a free atom in PySCF, from each high-spin filling of its s and d orbitals: r²SCAN, LDA, PBE0, ωB97M-V, Hartree–Fock, MP2 and CCSD(T), 2 runs (1 atoms): 34 to 83 s each on 16 vCPUs (AMD EPYC, Intel Xeon).", "all-electron r²SCAN single points without spin in PySCF, of the pair and its atoms (2 atoms): 149 s on 16 vCPUs (AMD EPYC)."]}